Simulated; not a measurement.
{"formula": "Y3Cu3Sb4", "space_group": "I-43d", "property": "surface energy and band edges", "of": {"face": "(1 1 0)", "terminations": ["YCu, with Sb at 0.63 Å beneath it as cut", "Sb, with YCu at 0.21 Å beneath it as cut"]}, "method": {"name": "r²SCAN on a slab", "program": "dft"}, "notes": ["The cut breaks 18.5 Y–Sb (3.26 to 3.37 Å) and 6.2 Cu–Sb (2.65 Å) bonds per nm², besides 9.3 Y–Cu (2.93 Å) contacts, for the two new faces together.", "The slab's two sides differ, so its energy and stress are their means, and any pair of numbers is in the order of the terminations.", "The slab is bare and stoichiometric. A learned potential (PET-OMat) chose its cut.", "The values leave out spin–orbit coupling."], "caution": "Some of these results are doubtful; see the notes after them.", "structure": {"cell": {"a": 9.569}, "sites": [["Y", "12a", 0.375, 0, 0.25], ["Cu", "12b", 0.875, 0, 0.25], ["Sb", "16c", 0.0782, 0.0782, 0.0782]], "relaxed_in": "r²SCAN", "starting_structure": "a calculated one from the Materials Project", "slab": {"atoms": 60, "thickness_A": 20.3, "surface_cell": {"a": 8.29, "b": 8.29, "gamma": 109.5}}}, "values": {"mean_surface_energy_J_per_m2": null, "ionisation_energy_eV": null, "electron_affinity_eV": null}, "ground_state": {"method": "r²SCAN", "program": "dft", "energy_above_hull_meV_per_atom": 8, "magnetic_order": "none"}, "notes_on_the_results": {"notes": ["As cut, the slab has an electric field inside, from a polar cut or from charge that passes between its sides, and it wasn't relaxed. Another termination of this face needn't have one. Such a field tilts a slab's levels, and makes its energy depend on its thickness. So its figures are unreliable, and none is given as a value.", "The remaining notes are on the crystal's structure and ground state.", "In r²SCAN, a gap as narrow as this crystal's is often half the real one, or less."], "on_the_method": {"known_error": "None applies, since it gives no value."}}, "run_times": {"this_property": ["The learned potential PET-OMat, first guess at the structure, which DFT may not use (20 atoms): 7 s on 4 vCPUs (AMD EPYC).", "The learned potential PET-OMat, screening and relaxations of candidate slabs, 3 runs (at most 128 atoms): from 83 s (1 face) to 4.0 min (7 faces) on 16 vCPUs, summing to 6.9 min.", "r²SCAN single point, 26 runs: from 26 s (60 atoms, 9 k-points, cell with vacuum) to 9.5 min (200 atoms, 6 k-points, cell with vacuum) on 16 vCPUs, summing to 87 min.", "r²SCAN single point, 4 runs: from 46 s (40 atoms, 4 k-points, cell with vacuum) to 72 s (20 atoms, 80 k-points) on 4 vCPUs, summing to 3.9 min.", "r²SCAN single point (200 atoms, 18 k-points, cell with vacuum): 11 min on 32 vCPUs (Intel Xeon).", "r²SCAN relaxation in a fixed cell, 9 runs (cell with vacuum): from 47 s (40 atoms, 9 k-points, 5 steps) to 6.5 min (120 atoms, 6 k-points, 7 steps) on 16 vCPUs (Intel Xeon), summing to 31 min.", "r²SCAN relaxation in a fixed cell (200 atoms, 6 k-points, cell with vacuum, 6 steps): 8.9 min on 32 vCPUs (Intel Xeon).", "HSE06 single point with band energies (20 atoms, 32 k-points, bands at 1 k-point): 91 s on 16 vCPUs (AMD EPYC).", "r²SCAN single point with band energies, 2 runs (20 atoms, bands at 1 k-point): 19 s (32 k-points) and 31 s (4×4×4 k-mesh) on 4 vCPUs (Intel Xeon).", "r²SCAN single point with band energies, 2 runs (cell with vacuum): 2.6 min (60 atoms, 16 k-points, bands at 20 k-points) and 5.8 min (100 atoms, 9 k-points, bands at 12 k-points) on 16 vCPUs (Intel Xeon).", "r²SCAN single point with band energies (200 atoms, 6 k-points, bands at 10 k-points, cell with vacuum): 18 min on 32 vCPUs (Intel Xeon).", "HSE06 single point, 3 runs (cell with vacuum): from 65 s (40 atoms, 4 k-points) to 12 min (60 atoms, 6 k-points) on 16 vCPUs, summing to 17 min.", "Together these used 61 vCPU-hours.", "These runs were for 8 cuts of its faces together."]}}